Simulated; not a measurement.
{"formula": "KMgAlSb2", "space_group": "C2/m", "property": "orbital make-up of the electronic states", "method": {"name": "r²SCAN+rVV10, with Löwdin's projections of the states", "program": "our DFT code", "known_error": "In our tests on 61 crystals, our DFT code and VASP agreed within 0.05 eV on a centre and 1 point on a share nine times in ten, but another choice of orbitals often changes a share by 10 to 60% of itself, and typically moves a centre by 0.1 eV, or by 0.3 for an early metal's d and 0.7 for a metal's p."}, "notes": ["Our DFT code projects the states on free atoms' orbitals, made orthogonal by Löwdin's method, and our own script averages over energy, so counts and shares are approximate.", "A shell's centre is the mean energy of the middle 80% of its filled states, over all its element's atoms, and its marks are the means around their 10% and 90% points. Its count includes its share of the bonds, so a formally empty shell has one too.", "Energies are from the valence-band top, and states are counted down to −17 eV. A shell may have gaps between its marks, so its centre is a mean and needn't be a level. Weight in a distant band can pull a mark far out, and the centre too.", "The shares of the highest filled and the lowest empty state are means over any states that are degenerate with them. Those within 0.3 eV can differ, since a flatter band nearby can outweigh that state.", "These states are calculated without spin–orbit coupling, which would split Sb 5p.", "The remaining notes are on the crystal's structure and ground state.", "Without spin–orbit coupling, a narrow gap in r²SCAN+rVV10 of a compound of Sb, Te, Hg or Tl can be too wide as well as too narrow.", "With spin–orbit coupling a gap in r²SCAN+rVV10 is usually too narrow, so it needn't be nearer the real one than the gap without."], "caution": "Some of these results are doubtful; see the notes after them.", "values": {"filled_shells": {"K 3p": {"electrons_per_atom": 6.0, "centre_eV": -14.59, "lower_mark_eV": -14.6, "upper_mark_eV": -14.6}, "Al 3p": {"electrons_per_atom": 2.0, "centre_eV": null, "lower_mark_eV": null, "upper_mark_eV": -1.3}, "Sb 5s": {"electrons_per_atom": 1.6, "centre_eV": -8.85, "lower_mark_eV": -10.1, "upper_mark_eV": -4.8}, "Sb 5p": {"electrons_per_atom": 4.3, "centre_eV": -1.95, "lower_mark_eV": -4.5, "upper_mark_eV": -0.5}}, "shares_within_0.3_eV_of_the_valence_band_top_percent": {"Sb 5p": 95, "Al 3p": 1, "the rest": 4}, "shares_within_0.3_eV_of_the_conduction_band_bottom_percent": {"Al 3p": 24, "Sb 5p": 17, "Sb 5s": 8, "the rest": 51}, "shares_of_the_highest_filled_state_percent": {"Sb 5p": 97, "the rest": 3}, "shares_of_the_lowest_empty_state_percent": {"Al 3p": 25, "Sb 5s": 12, "Sb 5p": 8, "the rest": 55}}, "structure": {"cell": {"a": 14.619, "b": 4.457, "c": 11.337, "beta": 122.9}, "sites": [["K", "4i", 0.177, 0, 0.1344], ["Mg", "4i", 0.3553, 0, 0.5819], ["Al", "4i", 0.0374, 0, 0.6894], ["Sb", "4i", 0.1582, 0, 0.576], ["Sb", "4i", 0.4439, 0, 0.1606]], "relaxed_in": "r²SCAN+rVV10", "starting_structure": "a calculated one from the Alexandria database"}, "ground_state": {"method": "r²SCAN+rVV10", "program": "our DFT code", "energy_above_hull_meV_per_atom": 54, "magnetic_order": "none"}, "notes_on_the_results": {"notes": ["Part of Al 3p lies far down, among the s bands, which pull its lower mark down to −9.2 eV, and can pull its centre too, which comes out at −4.03 eV, so neither is given as a value.", "The highest energy at which K 3p holds most of the states is −14.55 eV, and the next band begins 3.95 eV above that.", "The rest of the states lies in shells that aren't named, such as most elements' outer s, or in no orbital, as between the atoms. At the conduction-band bottom it is so large that the named shells are a poor description. Most metals' empty p shells aren't projected on, so their neighbours' counts and shares take in part of that weight."]}, "run_times": {"this_property": ["Our DFT code, r²SCAN+rVV10 single point with density of states (10 atoms, 6×6×6 k-mesh, 14×14×14 k-mesh for the density of states): 2.0 min on 16 vCPUs (Intel Xeon)."]}}